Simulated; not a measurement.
{"formula": "Ba(OH)Br", "space_group": "P6_3mc", "property": "band gap", "method": {"name": "HSE06, without phonons or spin–orbit coupling, but for the values that name the coupling", "program": "dft", "known_error": "In our tests on crystals other than halides to which it gave 4 to 6 eV, HSE06 missed 14 measured band gaps by 0.4 eV on average, nearly always too narrow, and 28 edges of absorption by as much, either way."}, "notes": ["The change that spin–orbit coupling makes to the gap is from HSE06 made self-consistent with it."], "caution": "The crystal's structure or ground state is in some doubt; see the notes after the results.", "values": {"band_gap_eV": 5.84, "gap_type": "direct", "valence_top_at": "Γ", "conduction_bottom_at": "Γ", "least_direct_gap_eV": 5.84, "band_gap_with_spin_orbit_eV": 5.68, "least_direct_gap_with_spin_orbit_eV": 5.68}, "structure": {"cell": {"a": 4.477, "c": 10.965}, "sites": [["Ba", "2b", "1/3", "2/3", 0], ["O", "2a", 0, 0, 0.0598], ["H", "2a", 0, 0, 0.148], ["Br", "2b", "1/3", "2/3", 0.3047]], "relaxed_in": "r²SCAN", "starting_structure": "a calculated one from the Open Quantum Materials Database"}, "ground_state": {"method": "r²SCAN", "program": "dft", "energy_above_hull_meV_per_atom": 18, "band_gap_eV": 5.15, "magnetic_order": "none"}, "notes_on_the_results": {"notes": ["The remaining notes are on the crystal's structure and ground state.", "The crystal lies 18 meV per atom above another structure of this formula, one from the Materials Project in space group Pnma."]}, "run_times": {"this_property": ["HSE06 single point with band energies (8 atoms, 50 k-points, bands at 5 k-points): 18 s on 16 vCPUs (Intel Xeon).", "r²SCAN+SOC single point with band energies (8 atoms, 50 k-points, with a search for the band edges over many further k-points): 6 s on 16 vCPUs (Intel Xeon).", "HSE06+SOC single point (8 atoms, 50 k-points): 46 s on 16 vCPUs (Intel Xeon).", "Together these used 19 vCPU-minutes."]}}